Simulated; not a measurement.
{"formula": "Sr2Ca2Bi2Se", "space_group": "I4/mmm", "property": "electronic permittivity and Born charges", "method": {"name": "HSE06 perturbation theory, with the ions held, on the structure from r²SCAN+rVV10", "program": "dft", "known_error": "In our tests of HSE06 on 19 crystals without moments, the electronic permittivity was typically 2% from the measured one, and at worst 35% too low."}, "notes": ["The indices and the reflectance, at normal incidence, hold well below the gap and above the vibrations, and the polarisability is by Clausius and Mossotti's relation. A single permittivity is a mean over directions, and the single index and the reflectance follow from the mean electronic permittivity. The principal indices are listed lowest first, and the birefringence is their spread.", "Tensors have x along a and y in the plane of a and b, and a Born tensor is that of the atom at its site's listed position, with a row for each direction of the field.", "The structure's stability wasn't tested in HSE06.", "The remaining notes are on the crystal's structure and ground state.", "The ground state's two gaps alone don't show whether spin–orbit coupling has inverted the bands.", "Without spin–orbit coupling, the gap in r²SCAN+rVV10 of a compound of Pb, Bi or Po can be far wider than the real one, as it is in PbTe and Bi₂Te₃.", "With spin–orbit coupling a gap in r²SCAN+rVV10 is usually too narrow, unless the bands are inverted, so it needn't be nearer the real one than the gap without."], "caution": "Some of these results are doubtful; see the notes after them.", "values": {"electronic_permittivity": 9.54, "refractive_index": 3.09, "principal_refractive_indices": [3.021, 3.122, 3.122], "birefringence": 0.101, "reflectance_below_the_gap": 0.261, "electronic_polarisability_Å3_per_formula_unit": 43.7, "electronic_permittivity_tensor": [[9.75, 0, 0], [0, 9.75, 0], [0, 0, 9.12]], "born_charges_e": [{"site": "Sr", "mean": 2.46, "tensor": [[2.51, 0, 0], [0, 2.51, 0], [0, 0, 2.37]]}, {"site": "Ca", "mean": 2.36, "tensor": [[3.0, 0, 0], [0, 2.07, 0], [0, 0, 2.01]]}, {"site": "Bi", "mean": -3.28, "tensor": [[-3.39, 0, 0], [0, -3.39, 0], [0, 0, -3.07]]}, {"site": "Se", "mean": -3.08, "tensor": [[-3.31, 0, 0], [0, -3.31, 0], [0, 0, -2.63]]}]}, "structure": {"cell": {"a": 5.328, "c": 17.425}, "sites": [["Sr", "4e", 0, 0, 0.1771], ["Ca", "4c", 0, 0.5, 0], ["Bi", "4e", 0, 0, 0.3696], ["Se", "2a", 0, 0, 0]], "relaxed_in": "r²SCAN+rVV10", "starting_structure": "a calculated one from the Alexandria database"}, "ground_state": {"method": "r²SCAN+rVV10", "program": "dft", "energy_above_hull_meV_per_atom": 77, "magnetic_order": "none"}, "notes_on_the_results": {"notes": ["Those differ slightly, which adds to the error of any difference between the runs, and can by itself fail a check.", "The field's first k-mesh was too coarse, so HSE06's response is from a finer one.", "Where the gap without exact exchange is narrow or closed, as it is here, HSE06's electronic permittivity can be far off.", "Spin–orbit coupling may invert the bands, and these values, which leave it out, could then be far off."]}, "run_times": {"this_property": ["HSE06 single point (7 atoms, 32 k-points): 19 s on 16 vCPUs (Intel Xeon).", "HSE06 DFPT permittivity and Born charges with their ground state (7 atoms, 32 k-points): 8.1 min on 16 vCPUs (AMD EPYC).", "r²SCAN DFPT permittivity and Born charges with their ground state (7 atoms, 32 k-points): 2.6 min on 4 vCPUs (Intel Xeon).", "r²SCAN DFPT permittivity and Born charges with their ground state (7 atoms, 100 k-points, further k-points of its own for the field's response): 22 s on 16 vCPUs (AMD EPYC).", "HSE06 DFPT permittivity and Born charges with their ground state (7 atoms, 147 k-points, further k-points of its own for the field's response): 4.2 min on 32 vCPUs (Intel Xeon).", "Together these used 4.8 vCPU-hours."]}}